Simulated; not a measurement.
{"formula": "Dy4O4(BO3)Cl", "space_group": "P2_1/c", "property": "relaxed structure and formation energy", "method": {"name": "r²SCAN", "program": "our DFT code", "known_error": "On compounds of trivalent lanthanides with 4f in the core in our tests, it missed measured volumes by 1.5% and five formation enthalpies by 0.1 eV per atom on average. Its competing phases and elements may have used any of our builds. Put on one zero, their energies agreed within 0.13 meV per atom in nine of ten, but about one magnetic run in fifty ended in another state."}, "notes": ["A learned potential took the relaxation's first steps, and DFT finished it. No distortion of lower symmetry was looked for, except any that an order of spins or orbitals brings, so the crystal may be unstable against one.", "The hull is built from a list of measured and predicted phases of these elements, in the same method. Most of those were relaxed by a learned potential and then loosely by DFT, which in a few left the potential's cell as it was.", "A label such as Dy1 counts that element's sites, in the structure's order.", "Our list of phases has no other structure of this formula, so none was compared.", "Dy is calculated as trivalent, with its 4f electrons held in the core, so their moment and levels are left out. Its PAW file is pslibrary's, regenerated with an added f projector that was set by agreement with VASP.", "Holding 4f in the core leaves false steps in formation energy from one lanthanide to the next. In our tests against measurement, and relative to La₂O₃, the sesquioxides in plain r²SCAN are bound too weakly by 0.4 eV for each Pr, 0.25 for Nd and 0.1 for Sm, and too strongly by up to 0.1 for Tb to Er and 0.2 for Tm. Gd's and Lu's, with 4f in the valence, are 0.15 and 0.2 too weak on that scale. The steps are smaller in alloys. The energy above the hull mostly cancels these steps. A frozen 4f shell overstates the lanthanides' contraction. In our r²SCAN tests against measured cells, insulators' volumes were typically 2% too large with Pr or Nd and 1 to 2% too small with Dy to Tm, against 0.5% too large with Y, La or Lu.", "The gap in r²SCAN is usually too narrow, but the 4f levels that are left out, above all Pr's and Tb's, can really lie inside a wide gap, and make the real one narrower still."], "values": {"formation_energy_eV_per_atom": -3.629, "energy_above_hull_meV_per_atom": 0, "band_gap_eV": 5.33, "gap_is_direct": false, "least_direct_gap_eV": 5.36, "density_g_per_cm3": 7.4, "volume_Å3_per_atom": 13.95, "magnetic_order_without_4f_moments": "none", "dimensions_of_bonding": 3, "is_polar": false, "nearest_neighbours_Å": {"B–O": 1.36, "Dy–O": 2.2, "Dy–Cl": 2.87}, "neighbours": {"Dy1": "7 O at 2.24 to 2.70 Å and 1 Cl at 3.29 Å [distorted DyO₇Cl cube]", "Dy2 and Dy3": "6 O at 2.22 to 2.36 Å and 1 Cl at 2.95 to 3.11 Å", "Dy4": "5 O at 2.20 to 2.34 Å and 2 Cl at 2.87 and 3.22 Å [1 more Cl at 3.82 Å]", "B": "3 O (1 at 1.36 and 2 at 1.37 Å)", "O1, O2 and O3": "4 Dy at 2.20 to 2.31 Å", "O4": "4 Dy at 2.26 to 2.31 Å", "O5": "1 B at 1.37 Å and 3 Dy (1 at 2.29, 1 at 2.36 and 1 at 2.54 Å)", "O6": "1 B at 1.37 Å and 3 Dy (1 at 2.34, 1 at 2.35 and 1 at 2.70 Å)", "O7": "1 B at 1.36 Å and 2 Dy at 2.25 and 2.27 Å", "Cl": "5 Dy at 2.87 to 3.29 Å"}, "shortest_distances_of_other_pairs_Å": {"Dy–B": 2.96, "Dy–Dy": 3.52}, "lowest_mixture_of_other_formulas": [{"formula": "Dy2O3", "space_group": "Ia-3", "share_of_atoms": 0.385, "formation_energy_eV_per_atom": -3.911, "structure_is_from": "the Materials Project"}, {"formula": "DyBO3", "space_group": "C2/c", "share_of_atoms": 0.385, "formation_energy_eV_per_atom": -3.404, "structure_is_by_analogy": true}, {"formula": "DyOCl", "space_group": "R-3m", "share_of_atoms": 0.231, "formation_energy_eV_per_atom": -3.479, "structure_is_from": "the Materials Project"}], "energy_above_that_mixture_meV_per_atom": -12}, "structure": {"cell": {"a": 8.575, "b": 8.002, "c": 12.219, "beta": 120.12}, "sites": [["Dy", "4e", 0.0711, 0.1396, 0.4202], ["Dy", "4e", 0.0754, 0.6172, 0.4087], ["Dy", "4e", 0.2977, 0.1244, 0.7793], ["Dy", "4e", 0.3193, 0.6141, 0.7801], ["B", "4e", 0.3686, 0.1314, 0.0866], ["O", "4e", 0.0395, 0.1222, 0.5971], ["O", "4e", 0.0738, 0.6212, 0.5928], ["O", "4e", 0.1796, 0.1175, 0.2826], ["O", "4e", 0.19, 0.6376, 0.2738], ["O", "4e", 0.2743, 0.1104, 0.9575], ["O", "4e", 0.3835, 0.2099, 0.6332], ["O", "4e", 0.4364, 0.502, 0.6662], ["Cl", "4e", 0.3836, 0.6515, 0.0328]], "relaxed_in": "r²SCAN", "before_relaxation": {"source": "a calculated one from the Materials Project", "space_group": "P2_1/c", "cell": {"a": 8.663, "b": 8.072, "c": 12.343, "beta": 120.31}, "sites": [["Dy", "4e", 0.0708, 0.1379, 0.4193], ["Dy", "4e", 0.0775, 0.6174, 0.4105], ["Dy", "4e", 0.298, 0.1263, 0.7796], ["Dy", "4e", 0.3172, 0.6147, 0.7791], ["B", "4e", 0.3699, 0.129, 0.087], ["O", "4e", 0.042, 0.1222, 0.5971], ["O", "4e", 0.0706, 0.6224, 0.5926], ["O", "4e", 0.1776, 0.117, 0.2816], ["O", "4e", 0.1915, 0.6369, 0.2758], ["O", "4e", 0.2755, 0.1117, 0.9574], ["O", "4e", 0.388, 0.2145, 0.6365], ["O", "4e", 0.4332, 0.5081, 0.6632], ["Cl", "4e", 0.3819, 0.645, 0.0327]]}}, "notes_on_the_results": {"notes": ["Through its 5 to 7 O and 1 to 2 Cl, each Dy shares edges with 7 to 11 Dy and 0 to 1 B, and corners with 1 to 4 Dy and 0 to 3 B. Through its 3 O, B shares an edge with 1 Dy, and corners with 6 Dy.", "The formation energy is relative to hcp Dy (taken without spin, though weak 5d moments would lower that metal by about 20 meV per atom in r²SCAN with 4f frozen), α-rhombohedral B, O₂ molecules and Cl₂ molecules.", "The relaxed crystal is itself among the listed phases, one from the Materials Project, and the Materials Project or the COD lists a sample in its space group.", "No moments survive from a start with parallel spins.", "The band gap is indirect, from Γ to a point near k = (0.42, 0, −0.53). The least direct gap lies at Γ. Here k is in the reciprocal axes of the conventional cell."]}, "run_times": {"relaxation_and_ground_state": ["The learned potential PET-OMat, first guess at the structure, which DFT may not use (52 atoms): 10 s on 4 vCPUs (AMD EPYC).", "Our DFT code, r²SCAN single point, 2 runs (52 atoms): 21 s (18 k-points, spin-polarised) and 27 s (60 k-points) on 16 vCPUs (AMD EPYC).", "Our DFT code, r²SCAN relaxation (52 atoms, 18 k-points, 6 steps): 22 s on 16 vCPUs (AMD EPYC).", "Our DFT code, r²SCAN single point with band energies, 2 runs (52 atoms, 18 k-points): 23 s (bands at 60 k-points) and 24 s (bands at 21 k-points) on 16 vCPUs (AMD EPYC).", "Together these used 32 vCPU-minutes."]}}